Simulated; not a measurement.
{"formula": "Ag2SeO3", "space_group": "P2_1/c", "property": "point defect", "of": {"defect": "interstitial Cu"}, "method": {"name": "r²SCAN supercell at one k-point, searched from several starting structures in PBEsol, corrected for its size, and set against HSE06's band edges", "program": "VASP 6.6.1, with our DFT code for the band edges and the permittivity, and pydefect 0.10.1 for the correction", "known_error": "This sort of defect wasn't checked systematically, but donors' levels deeper than 0.1 eV were 0.4 eV from measured ones on average, and anion vacancies' 0.6 eV; formation energies were 0.5 eV off for Schottky and Frenkel pairs, nearly all in halides, and a like calculation of neutral oxygen vacancies was 0.8 eV off."}, "notes": ["Charges from +3 to −1 were calculated, in a supercell of 96 atoms whose images lie 11.9 Å apart. There, at one mean-value k-point, away from Γ, VASP relaxed nine defect structures with PBEsol, and then, with r²SCAN, the best at each charge that the defect held. A relaxation stops, often at its first step in the second functional, once it is predicted to gain under 4 meV more in the first or 8 meV in the second, and that gain is counted. One that runs out of steps may have up to 50 meV left. The size correction (after Kumagai and Oba) uses a static permittivity of 8.4 to 11.7 by axis.", "Only its likeliest places were calculated, so a lower one may have been missed. Only the nearest neighbours are listed, so longer bonds may be left out.", "The remaining notes are on the crystal's structure and ground state.", "r²SCAN puts Cu's and Ag's filled d levels too high, so such a compound's gap is typically 0.8 to 1.5 eV too narrow, and can close."], "caution": "Some of these results are doubtful; see the notes after them.", "structure": {"cell": {"a": 4.821, "b": 10.358, "c": 6.986, "beta": 89.7}, "sites": [["Ag", "4e", 0.2293, 0.0848, 0.1271], ["Ag", "4e", 0.2217, 0.7492, 0.0965], ["Se", "4e", 0.2515, 0.0924, 0.6578], ["O", "4e", 0.1034, 0.6064, 0.8557], ["O", "4e", 0.2739, 0.5347, 0.313], ["O", "4e", 0.3124, 0.2186, 0.812]], "relaxed_in": "r²SCAN", "starting_structure": "a calculated one from the Materials Project"}, "values": {"stable_charges": null, "transition_levels": null, "formation_energy_with_fermi_level_at_valence_band_top_eV": null, "formation_energy_with_fermi_level_in_mid_gap_eV": null}, "ground_state": {"method": "r²SCAN", "program": "our DFT code", "energy_above_hull_meV_per_atom": 0, "magnetic_order": "none"}, "notes_on_the_results": {"notes": ["The band edges are HSE06's, by our DFT code, 3.3 eV apart. Aligned by the mean electrostatic potential, HSE06's valence-band top lies 0.82 eV below r²SCAN's, and its conduction-band bottom 0.35 eV above r²SCAN's, whose gap is 2.18 eV with the supercell's settings. Unless it is said below, a deep level stays put while those edges move, so its depth changes by that edge's shift.", "The defect's levels aren't settled, since at a charge of −1 the whole cell rearranged. Started from the same rearrangement, the perfect supercell gains nothing that matters in PBEsol, so the rearrangement is the defect's own, and reaches too far for this cell.", "The study goes on without counting those runs of the defect, so none of the numbers below is settled. That leaves no calculated state at a charge of −1, though one there may be stable. It may lie far lower, so any formation energy below may be far too high, and any charge beyond those that were calculated is a guess. As the Fermi level rises through the gap, the defect's charge goes from +1 to 0. (+1/0) is shallow: no deeper state of its electron was found, and a hydrogen-like model with a calculated band mass of 0.93 free-electron masses binds it by roughly 0.13 eV.", "At a charge of +1, it has 2 O at 1.84 Å, and 2 Ag atoms have moved 0.8 Å away from it.", "Formation energy, not settled: 1.22 eV with the Fermi level in mid-gap (−0.45 eV at the valence-band top and 2.77 eV at the conduction-band bottom), with a chemical potential, counted from the element at 0 K, of −0.58 eV for Cu, in equilibrium with elemental Ag, solid Ag₂Se from the Materials Project and solid CuSeO₃ from the Materials Project. By these energies the crystal can't form from O₂ at 1000 K and 1 bar (−1.10 eV for O), so the growth that needs the least of that gas is taken, whether or not it is the best. Where the energy is below zero, the defect would form until it had moved the Fermi level.", "At a charge of −1 at least one starting structure didn't settle, or rearranged the whole cell, and is left out. Where Cu has a partly filled d or f shell, its levels are less sure, since r²SCAN misplaces such a shell.", "These further numbers aren't settled. A state at a charge of −1 isn't counted, since the whole cell rearranged. If it is counted, then by r²SCAN's own states, at +1 and −1, (+1/−1) lies 0.63 eV below the conduction-band bottom."]}, "run_times": {"this_property": ["Our DFT code, r²SCAN single point (24 atoms, 36 k-points): 17 s on 4 vCPUs (AMD EPYC).", "Our DFT code, HSE06 single point with band energies (24 atoms, 45 k-points, bands at 3 k-points): 5.8 min on 16 vCPUs (AMD EPYC).", "Our DFT code, r²SCAN single point with band energies (24 atoms, 72 k-points, bands at 4 k-points): 13 s on 16 vCPUs (AMD EPYC).", "Our DFT code, r²SCAN DFPT Γ-point phonons, permittivity and Born charges with their ground state (24 atoms, 48 k-points, further k-points of its own for the field's response): 2.4 min on 16 vCPUs (AMD EPYC).", "pydefect, finite-size charge corrections, 11 runs: 2 to 3 s each on 4 vCPUs (AMD EPYC), summing to 32 s.", "Its runs, timed or not, include those on the perfect crystal, and any on an element, but not those behind its hull of competing phases."]}}